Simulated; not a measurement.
{"formula": "C3H4N4", "space_group": "P2_1/c", "property": "Bader charges", "method": {"name": "r²SCAN+rVV10, with Bader's analysis of the density", "program": "our DFT code", "known_error": "In our tests on over 100 crystals, our DFT code's and VASP's mean charges of an element differed by 0.01 e in the median, and by about 0.3 e at most, in perchlorates, where our DFT code's match a calculation with all the electrons."}, "notes": ["Sites are numbered by element in the order of the structure's list, and are given only where an element's atoms differ by 0.05 e or more.", "A Bader charge is not an oxidation state: in a salt it's usually smaller, and in an alloy it also counts how the atoms share the space.", "Our own script averages the atoms' charges, and gives any maximum of the density on a bond between two like atoms of a non-metal or metalloid to those atoms.", "The remaining notes are on the crystal's structure and ground state.", "In a crystal of molecules, the gap in r²SCAN+rVV10 was typically 35 to 45% narrower than by G₀W₀ in our tests."], "values": {"mean_charges_e": {"C": 0.91, "H": 0.3, "N": -0.99}, "charges_of_unlike_sites_e": {"C1": 0.62, "C2": 1.6, "C3": 0.52, "H1": 0.51, "H2": 0.11, "H3": 0.5, "H4": 0.1, "N1": -1.26, "N2": -1.35, "N3": -0.65, "N4": -0.7}, "mean_basin_volumes_Å3": {"C": 8.1, "H": 4.2, "N": 14.8}}, "structure": {"cell": {"a": 5.036, "b": 13.555, "c": 7.064, "beta": 123.6}, "sites": [["C", "4e", -0.0239, 0.1817, 0.1809], ["C", "4e", 0.1492, 0.0989, 0.9914], ["C", "4e", 0.2607, 0.1566, 0.3848], ["H", "4e", 0.1154, 0.5788, 0.8509], ["H", "4e", 0.2012, 0.7265, 0.3175], ["H", "4e", 0.2679, 0.0214, 0.8017], ["H", "4e", 0.3154, 0.1773, 0.551], ["N", "4e", 0.0829, 0.6539, 0.5173], ["N", "4e", 0.1033, 0.0675, 0.7971], ["N", "4e", 0.4302, 0.0748, 0.1864], ["N", "4e", 0.4809, 0.1049, 0.381]], "relaxed_in": "r²SCAN+rVV10", "starting_structure": "a measured one from the Crystallography Open Database"}, "ground_state": {"method": "r²SCAN+rVV10", "program": "our DFT code", "energy_above_hull_meV_per_atom": 246, "magnetic_order": "none"}, "notes_on_the_results": {"notes": ["The remaining notes are on the crystal's structure and ground state.", "Its volume ends 9% smaller than in the measured structure from which it began. The calculation leaves out thermal and zero-point expansion."]}, "run_times": {"this_property": ["Our DFT code, r²SCAN+rVV10 single point with Bader charges (44 atoms, 108 k-points): 29 s on 16 vCPUs (Intel Xeon)."]}}